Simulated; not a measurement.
{"formula": "Ca3PdAg3", "space_group": "C2/m", "property": "relaxed structure and formation energy", "method": {"name": "r²SCAN", "program": "dft", "known_error": "On alloys and other crystals with few anions or none in our tests, it missed measured formation enthalpies by 0.05 eV per atom and volumes by 1.5% on average. Its competing phases and elements may have used any of our builds. Put on one zero, their energies agreed within 0.13 meV per atom in nine of ten, but about one magnetic run in fifty ended in another state."}, "notes": ["A learned potential took the relaxation's first steps, and DFT finished it. No distortion of lower symmetry was looked for, except any that an order of spins or orbitals brings, so the crystal may be unstable against one.", "The hull is built from a list of measured and predicted phases of these elements, in the same method. Most of those were relaxed by a learned potential and then loosely by DFT, which in a few left the potential's cell as it was.", "In our tests the cohesive energies of 22 transition metals missed by 0.4 eV per atom on average, and a compound carries its elements' errors in proportion.", "The states at the Fermi level are averaged over about 0.1 eV.", "A label such as Ca1 counts that element's sites, in the structure's order.", "The formation energy is relative to fcc Ca, fcc Pd (ferromagnetic in r²SCAN, unlike the real metal; the moments lower that metal by about 10 meV per Pd atom) and fcc Ag.", "Our list of phases has no other structure of this formula, so none was compared."], "structure": {"cell": {"a": 10.837, "b": 4.153, "c": 15.806, "beta": 105.96}, "sites": [["Ca", "4i", 0.0238, 0, 0.3865], ["Ca", "4i", 0.1101, 0, 0.9223], ["Ca", "4i", 0.2398, 0, 0.2406], ["Pd", "4i", 0.2762, 0, 0.6267], ["Ag", "4i", 0.3571, 0, 0.4682], ["Ag", "4i", 0.3946, 0, 0.9231], ["Ag", "4i", 0.4808, 0, 0.772]], "relaxed_in": "r²SCAN", "before_relaxation": {"source": "a calculated one from the Alexandria database", "space_group": "C2/m", "cell": {"a": 10.915, "b": 4.038, "c": 16.316, "beta": 104.78}, "sites": [["Ca", "4i", 0.0153, 0, 0.3848], ["Ca", "4i", 0.1116, 0, 0.9231], ["Ca", "4i", 0.2343, 0, 0.2382], ["Pd", "4i", 0.283, 0, 0.6322], ["Ag", "4i", 0.3489, 0, 0.4715], ["Ag", "4i", 0.394, 0, 0.9236], ["Ag", "4i", 0.4884, 0, 0.7739]]}}, "values": {"formation_energy_eV_per_atom": -0.379, "energy_above_hull_meV_per_atom": 32, "cohesive_energy_eV_per_atom": 3.09, "band_gap_eV": 0.0, "states_at_fermi_level_per_eV_per_atom": 0.39, "unenhanced_sommerfeld_coefficient_mJ_per_K2_per_mol_of_atoms": 0.92, "density_g_per_cm3": 5.34, "volume_Å3_per_atom": 24.43, "magnetic_order": "none", "dimensions_of_bonding": 3, "is_polar": false, "nearest_neighbours_Å": {"Pd–Ag": 2.72, "Ag–Ag": 2.79, "Ca–Pd": 2.99, "Ca–Ag": 3.08}, "neighbours": {"Ca1": "3 Pd (2 at 3.05 and 1 at 3.20 Å), 7 Ag (2 at 3.10, 4 at 3.24 and 1 at 3.48 Å) and 4 Ca (1 at 3.71, 1 at 3.76 and 2 at 3.90 Å)", "Ca2": "7 Ag at 3.08 to 3.22 Å", "Ca3": "2 Pd at 2.99 Å, 6 Ag at 3.09 to 3.47 Å and 6 Ca at 3.71 to 3.99 Å", "Pd": "4 Ag (1 at 2.72, 2 at 2.73 and 1 at 2.87 Å) and 5 Ca (2 at 2.99, 2 at 3.05 and 1 at 3.20 Å)", "Ag1": "3 Pd (2 at 2.73 and 1 at 2.87 Å), 1 Ag at 2.98 Å and 6 Ca at 3.10 to 3.48 Å [2 more Ag at 3.46 Å]", "Ag2": "2 Ag at 2.79 and 2.84 Å and 7 Ca at 3.08 to 3.33 Å", "Ag3": "1 Pd at 2.72 Å, 1 Ag at 2.79 Å and 7 Ca at 3.09 to 3.24 Å"}, "lowest_mixture_of_other_formulas": [{"formula": "Ca2PdAg", "space_group": "P2_1/m", "share_of_atoms": 0.571, "formation_energy_eV_per_atom": -0.508, "structure_is_from": "Alexandria"}, {"formula": "CaAg2", "space_group": "Imma", "share_of_atoms": 0.429, "formation_energy_eV_per_atom": -0.28, "structure_is_from": "the Materials Project"}], "energy_above_that_mixture_meV_per_atom": 32}, "notes_on_the_results": {"notes": ["No lower state came from starting with parallel spins."]}, "run_times": {"relaxation_and_ground_state": ["The learned potential PET-MAD, first guess at the structure, which DFT may not use (14 atoms): 15 s on 4 vCPUs (AMD EPYC).", "r²SCAN single point (14 atoms, 36 k-points, spin-polarised): 33 s on 4 vCPUs (AMD EPYC).", "r²SCAN single point, 4 runs (14 atoms): from 8 s (120 k-points, light settings) to 18 s (288 k-points) on 16 vCPUs (AMD EPYC), summing to 50 s.", "r²SCAN relaxation, 2 runs (14 atoms, 5 steps): 18 s (120 k-points) and 39 s (288 k-points) on 16 vCPUs (AMD EPYC).", "r²SCAN single point with band energies (14 atoms, 144 k-points, bands at 215 k-points): 29 s on 16 vCPUs (AMD EPYC).", "Together these used 39 vCPU-minutes."]}}